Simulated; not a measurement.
{"material": "amorphous SiO₂/largely crystalline HfO₂ with an oxide layer of 75% Ti and 25% Bi", "family": "dipole layers between amorphous silica and largely crystalline hafnia", "design": {"dopant": "Ti", "codopant": "Bi", "share": 25}, "added_cations_1e14_per_cm2": {"Bi": 1.81, "Ti": 5.44}, "method": "Learned potentials made this structure. NEP89 quenched the two films, and PET-MAD relaxed them, and then, with every mass set to 25 u, melted the middle of the stack at 5000 K, held it at 3200 K for 4.5 ps, cooled it to 1400 K in 9 ps and then to 100 K, and relaxed it. r²SCAN at 500 eV (PAW, Γ point, dipole correction) then relaxed it for up to 12 steps, towards 0.12 eV/Å. Atoms tagged 0 stayed where the potentials put them, and those tagged 2 moved as one body. The undoped stacks' and crystalline oxides' values were calculated beforehand in the DFT code, with the same PAW files. A threshold shift is the vacuum step of a blank, which is the same stack with a layer of HfO₂, less this stack's.", "check_against_measurements": "This method missed its check: for six elements, differences between mean shifts were 0.32 V off, where 0.25 was allowed and predicting no change gives 0.44. That supports a large change's direction, and not its size. The other quantities are unchecked. No measured shift was compared for Bi. Measured with Ti alone, in other stacks: about +0.25 V for 1 nm of its oxide (Maeng et al., Applied Physics Letters 96, 082905, 2010).", "limits": "There is no silicon channel, gate metal or fixed charge, and the layer was put at the interface by hand. The potentials have no explicit long-range electrostatics. PET-MAD's energies favour large dipoles more than r²SCAN's do, so it probably exaggerates differences between layers. The slab's free faces can set its gap. The melt's height is fixed by an assumed volume for each oxide, which the added thickness mostly repeats.", "note": "This is one small glass. Its step scatters from glass to glass by 0.6 to 1.2 V, depending on the layer, so only the mean of many is a prediction. A state's shares are as the DFT code divides it among the atoms, and another division would give other shares.", "zero_of_the_shifts": "The blank only adds HfO₂ to HfO₂, which should shift nothing, yet its vacuum step lies 0.26 ± 0.05 V from that of the stack with no layer, for an unknown cause. So the zero of these shifts is unsure by about that much, and those from the blank were mostly more negative than the measured ones.", "threshold_shift_of_all_cells_V": {"mean": -0.28, "standard_error": 0.057, "cells": 126, "mean_from_the_stack_with_no_layer": -0.018}, "r2SCAN": {"vacuum_step_hafnia_less_silica_eV": -0.593, "slab_gap_eV": 2.87, "highest_filled_state_shares": {"O": 0.95, "Si": 0.0, "Hf": 0.05, "Ti": 0.0, "Bi": 0.0}, "lowest_empty_state_shares": {"O": 0.3, "Si": 0.01, "Hf": 0.01, "Ti": 0.4, "Bi": 0.28}, "threshold_shift_V": -0.461, "largest_force_left_eV_per_angstrom": 0.117, "dopants": {"Bi": {"effective_coordination_number": 2.13, "oxygen_bond_angstrom": 2.073, "share_of_its_oxygens_on_Si": 0.75, "share_of_its_oxygens_on_Hf": 0.25}, "Ti": {"effective_coordination_number": 4.28, "oxygen_bond_angstrom": 1.863, "share_of_its_oxygens_on_Si": 0.24, "share_of_its_oxygens_on_Hf": 0.57}}, "Si_O_Si_bridges": 41, "oxygens_on_one_Si": 14, "O_O_bonds": 0}, "structure_from_the_learned_potentials": {"cell_angstrom": [10.5, 10.5, 29.0], "elements": "O Si O O O Si Si Si Si O O Si O O Si O O Si O O O Si O O O O O Si Si Si O O O O O Si O Si O Si O O O Si Si O O O Si Si O O Si O Si O O O O O O Si O O Si O O O O O O Si Hf O O Hf O Hf O Hf O O Hf O Hf O O O O O Hf Hf Hf O O Hf O O O Hf O Hf O Hf O O O O Hf Hf Hf Hf O Hf O O O Hf O O O O O Hf O Hf O O O O Hf O O O O Hf O O O O O Hf O O O O O O O O Ti O Bi Ti O Bi O O O Ti Ti O O Ti O O Ti", "tags": "00010110100001111010110111100011010001011100000110011110100001100101011122221121112222111111222122112222111122111222211221212211111221112122221111111111111111111111111", "positions_angstrom": [[9.705, 2.914, 5.192], [5.353, 4.503, 6.603], [2.316, 9.972, 5.717], [6.911, 3.29, 10.259], [0.91, 6.389, 7.533], [0.918, 7.87, 12.771], [1.729, 1.586, 14.592], [0.956, 6.766, 5.934], [2.583, 8.573, 10.537], [6.154, 0.969, 7.799], [7.594, 1.298, 5.63], [10.492, 2.656, 8.343], [0.578, 3.699, 7.247], [10.289, 10.474, 10.164], [10.126, 3.207, 13.111], [1.65, 7.601, 9.675], [7.248, 5.569, 15.568], [9.18, 1.547, 5.969], [5.494, 10.15, 9.939], [6.654, 5.392, 6.224], [2.854, 5.105, 12.434], [5.513, 8.731, 10.71], [1.204, 1.643, 8.72], [4.682, 0.592, 19.482], [9.123, 8.215, 9.997], [0.601, 2.758, 14.348], [0.666, 6.464, 12.014], [7.882, 5.614, 7.229], [3.874, 9.891, 6.254], [2.011, 6.292, 8.718], [2.243, 8.548, 12.117], [6.61, 7.702, 10.15], [5.508, 2.968, 6.086], [4.622, 4.348, 10.661], [10.183, 0.298, 5.619], [0.75, 9.684, 6.182], [4.953, 0.424, 5.551], [8.011, 7.136, 9.581], [9.308, 1.839, 7.567], [1.488, 5.141, 11.538], [2.355, 10.096, 9.99], [9.522, 1.792, 12.549], [0.666, 5.363, 5.11], [6.073, 1.426, 6.233], [3.725, 6.947, 6.416], [9.153, 5.271, 6.385], [5.13, 4.514, 8.224], [1.836, 5.123, 9.876], [8.268, 4.157, 9.854], [10.303, 4.247, 5.926], [4.221, 5.457, 5.958], [9.679, 3.365, 9.606], [1.04, 0.078, 9.15], [8.117, 10.121, 11.716], [5.397, 3.51, 9.532], [3.804, 10.355, 7.818], [8.049, 2.464, 15.152], [2.442, 7.147, 5.48], [4.506, 8.368, 6.179], [0.769, 9.697, 7.816], [0.193, 8.203, 5.717], [9.391, 9.437, 11.008], [5.567, 9.145, 12.281], [7.91, 7.113, 7.88], [4.909, 0.551, 8.767], [4.093, 8.044, 10.398], [7.689, 4.542, 8.45], [0.546, 3.892, 11.943], [3.37, 6.848, 8.012], [4.613, 2.061, 9.395], [8.412, 5.726, 10.384], [7.95, 1.918, 16.688], [0.9, 6.527, 23.451], [0.892, 2.525, 21.883], [0.9, 5.05, 22.067], [4.398, 1.273, 23.464], [4.421, 8.577, 18.477], [2.879, 10.169, 18.459], [2.65, 5.376, 23.883], [0.896, 2.873, 19.626], [2.783, 2.076, 15.703], [9.334, 8.514, 16.099], [6.147, 3.936, 22.357], [6.15, 0.125, 23.89], [0.896, 1.27, 23.463], [7.896, 10.304, 22.069], [9.947, 1.414, 19.634], [2.676, 3.694, 20.286], [2.493, 9.156, 20.201], [5.695, 3.662, 13.194], [6.208, 4.8, 17.364], [4.268, 2.528, 19.71], [7.898, 6.526, 23.454], [4.394, 7.774, 21.876], [0.898, 10.305, 22.062], [0.827, 8.875, 15.993], [2.647, 2.567, 23.838], [7.893, 2.526, 21.878], [0.463, 4.11, 18.128], [9.4, 10.294, 18.642], [6.15, 7.816, 23.831], [7.897, 1.275, 23.462], [4.399, 10.301, 22.074], [2.648, 3.935, 22.362], [9.538, 3.806, 20.265], [6.151, 8.562, 16.648], [7.534, 0.648, 19.291], [6.166, 6.16, 19.525], [6.148, 9.188, 22.359], [9.647, 9.191, 22.348], [6.048, 10.02, 18.334], [4.699, 1.888, 16.197], [7.924, 8.782, 18.241], [4.398, 6.521, 23.458], [2.642, 7.819, 23.828], [9.64, 2.571, 23.839], [7.894, 7.776, 21.869], [0.976, 7.761, 19.666], [0.96, 0.166, 15.031], [9.649, 5.381, 23.881], [4.397, 5.05, 22.068], [4.434, 7.746, 14.728], [9.648, 7.822, 23.818], [4.473, 7.198, 19.888], [4.394, 2.522, 21.878], [2.646, 9.187, 22.354], [2.61, 6.586, 19.734], [5.854, 3.595, 15.769], [9.748, 6.447, 19.901], [6.215, 8.752, 20.225], [7.811, 7.414, 19.747], [9.649, 0.127, 23.879], [6.148, 5.375, 23.882], [9.662, 8.966, 20.226], [6.585, 1.048, 16.892], [8.011, 2.531, 19.804], [2.643, 0.124, 23.882], [4.794, 3.265, 17.925], [7.897, 5.054, 22.066], [0.9, 7.776, 21.865], [6.145, 2.567, 23.832], [9.646, 3.938, 22.362], [6.169, 3.361, 20.205], [2.658, 8.602, 16.743], [7.398, 8.03, 14.448], [7.835, 3.203, 17.775], [0.49, 6.941, 17.749], [0.802, 9.595, 18.138], [5.745, 6.346, 12.627], [4.312, 0.124, 17.077], [4.384, 7.849, 16.564], [4.744, 6.173, 17.165], [8.79, 0.237, 13.652], [9.939, 5.598, 18.276], [2.326, 1.56, 18.898], [4.573, 1.36, 12.632], [10.188, 8.919, 12.377], [5.285, 1.023, 14.458], [8.115, 6.179, 17.786], [7.219, 4.064, 14.455], [5.822, 7.864, 13.618], [8.835, 4.163, 13.456], [1.012, 7.783, 14.354], [7.783, 7.656, 16.28], [2.57, 1.372, 13.187], [9.182, 0.924, 16.952], [4.682, 4.929, 12.334]]}, "structure_after_r2SCAN": {"cell_angstrom": [10.5, 10.5, 29.0], "elements": "O Si O O O Si Si Si Si O O Si O O Si O O Si O O O Si O O O O O Si Si Si O O O O O Si O Si O Si O O O Si Si O O O Si Si O O Si O Si O O O O O O Si O O Si O O O O O O Si Hf O O Hf O Hf O Hf O O Hf O Hf O O O O O Hf Hf Hf O O Hf O O O Hf O Hf O Hf O O O O Hf Hf Hf Hf O Hf O O O Hf O O O O O Hf O Hf O O O O Hf O O O O Hf O O O O O Hf O O O O O O O O Ti O Bi Ti O Bi O O O Ti Ti O O Ti O O Ti", "tags": "00010110100001111010110111100011010001011100000110011110100001100101011122221121112222111111222122112222111122111222211221212211111221112122221111111111111111111111111", "positions_angstrom": [[9.705, 2.914, 5.192], [5.353, 4.503, 6.603], [2.316, 9.972, 5.717], [6.909, 3.282, 10.252], [0.91, 6.389, 7.533], [0.929, 7.816, 12.739], [1.71, 1.466, 14.581], [0.956, 6.766, 5.934], [2.583, 8.562, 10.521], [6.154, 0.969, 7.799], [7.594, 1.298, 5.63], [10.492, 2.656, 8.343], [0.578, 3.699, 7.247], [10.264, 10.467, 10.152], [10.142, 3.12, 13.101], [1.641, 7.6, 9.659], [7.253, 5.444, 15.54], [9.18, 1.547, 5.969], [5.509, 10.16, 9.937], [6.654, 5.392, 6.224], [2.836, 5.068, 12.434], [5.51, 8.73, 10.692], [1.204, 1.643, 8.72], [4.681, 0.436, 19.444], [9.132, 8.198, 9.995], [0.607, 2.666, 14.343], [0.647, 6.42, 11.971], [7.882, 5.614, 7.229], [3.874, 9.891, 6.254], [2.011, 6.292, 8.718], [2.27, 8.481, 12.102], [6.614, 7.707, 10.144], [5.508, 2.968, 6.086], [4.608, 4.334, 10.657], [10.183, 0.298, 5.619], [0.75, 9.684, 6.182], [4.953, 0.424, 5.551], [8.014, 7.132, 9.582], [9.308, 1.839, 7.567], [1.48, 5.096, 11.528], [2.337, 10.092, 9.999], [9.568, 1.7, 12.529], [0.666, 5.363, 5.11], [6.073, 1.426, 6.233], [3.725, 6.947, 6.416], [9.153, 5.271, 6.385], [5.13, 4.514, 8.224], [1.833, 5.111, 9.863], [8.264, 4.155, 9.856], [10.303, 4.247, 5.926], [4.221, 5.457, 5.958], [9.679, 3.367, 9.602], [1.025, 0.078, 9.156], [8.116, 10.064, 11.747], [5.392, 3.507, 9.533], [3.804, 10.355, 7.818], [8.031, 2.306, 15.112], [2.442, 7.147, 5.48], [4.506, 8.368, 6.179], [0.769, 9.697, 7.816], [0.193, 8.203, 5.717], [9.391, 9.416, 11.014], [5.516, 9.13, 12.268], [7.91, 7.113, 7.88], [4.909, 0.551, 8.767], [4.094, 8.06, 10.338], [7.689, 4.542, 8.45], [0.555, 3.833, 11.941], [3.37, 6.848, 8.012], [4.603, 2.058, 9.391], [8.404, 5.719, 10.386], [7.939, 1.77, 16.657], [0.907, 6.334, 23.419], [0.898, 2.331, 21.851], [0.906, 4.857, 22.035], [4.405, 1.08, 23.431], [4.424, 8.432, 18.429], [2.882, 10.03, 18.43], [2.656, 5.183, 23.851], [0.902, 2.73, 19.594], [2.78, 1.951, 15.679], [9.346, 8.327, 16.059], [6.154, 3.743, 22.325], [6.157, -0.069, 23.858], [0.903, 1.076, 23.431], [7.903, 10.11, 22.037], [9.956, 1.265, 19.577], [2.682, 3.536, 20.252], [2.511, 8.987, 20.163], [5.659, 3.595, 13.184], [6.21, 4.662, 17.364], [4.271, 2.37, 19.686], [7.905, 6.332, 23.422], [4.401, 7.58, 21.844], [0.905, 10.112, 22.03], [0.826, 8.748, 15.973], [2.653, 2.373, 23.806], [7.9, 2.333, 21.846], [0.466, 3.968, 18.096], [9.401, 10.142, 18.616], [6.157, 7.623, 23.799], [7.904, 1.081, 23.43], [4.406, 10.108, 22.042], [2.655, 3.741, 22.33], [9.542, 3.633, 20.24], [6.143, 8.424, 16.615], [7.545, 0.486, 19.262], [6.158, 6.007, 19.453], [6.154, 8.994, 22.327], [9.654, 8.997, 22.316], [6.051, 9.872, 18.299], [4.694, 1.755, 16.179], [7.93, 8.619, 18.191], [4.405, 6.327, 23.426], [2.648, 7.626, 23.796], [9.647, 2.377, 23.807], [7.9, 7.582, 21.836], [0.991, 7.598, 19.63], [0.92, 0.061, 15.021], [9.656, 5.188, 23.849], [4.404, 4.856, 22.036], [4.432, 7.641, 14.682], [9.655, 7.628, 23.786], [4.471, 7.058, 19.848], [4.401, 2.329, 21.846], [2.653, 8.994, 22.322], [2.618, 6.431, 19.678], [5.871, 3.456, 15.75], [9.772, 6.27, 19.835], [6.224, 8.577, 20.181], [7.822, 7.256, 19.701], [9.656, -0.067, 23.847], [6.155, 5.181, 23.85], [9.658, 8.792, 20.179], [6.569, 0.909, 16.87], [8.018, 2.368, 19.779], [2.65, -0.069, 23.85], [4.802, 3.128, 17.903], [7.904, 4.86, 22.034], [0.907, 7.582, 21.833], [6.152, 2.374, 23.8], [9.653, 3.745, 22.33], [6.176, 3.202, 20.17], [2.656, 8.46, 16.693], [7.372, 7.934, 14.416], [7.839, 3.05, 17.742], [0.515, 6.82, 17.696], [0.806, 9.456, 18.098], [5.741, 6.301, 12.566], [4.3, -0.022, 17.034], [4.379, 7.709, 16.527], [4.75, 6.028, 17.089], [8.822, 0.19, 13.682], [9.959, 5.466, 18.195], [2.333, 1.418, 18.862], [4.529, 1.252, 12.62], [10.226, 8.889, 12.353], [5.283, 0.925, 14.426], [8.118, 6.036, 17.752], [7.2, 3.948, 14.437], [5.806, 7.809, 13.576], [8.832, 4.047, 13.449], [1.029, 7.69, 14.318], [7.775, 7.512, 16.246], [2.531, 1.221, 13.174], [9.157, 0.75, 16.907], [4.666, 4.88, 12.345]]}, "run_times": ["melt and quench of 2 cells with the learned potential PET-MAD, 64 runs (167 atoms): 2,158 to 6,281 s each on 4 vCPUs (AMD EPYC, Intel Xeon).", "r²SCAN relaxation, 128 runs (167 atoms): 103 to 1,185 s each on 16 vCPUs (AMD EPYC, Intel Xeon).", "HSE06 single point, 4 runs (167 atoms): 488 to 725 s each on 16 vCPUs (AMD EPYC, Intel Xeon)."]}